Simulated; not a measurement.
{"formula": "YTe", "space_group": "P4/nmm", "property": "relaxed structure and formation energy", "method": {"name": "r²SCAN+rVV10", "program": "dft"}, "notes": ["A learned potential took the relaxation's first steps, and DFT finished it. No distortion of lower symmetry was looked for, except any that an order of spins or orbitals brings, so the crystal may be unstable against one.", "The values with spin–orbit coupling rest on a further run, with no atom moved. All the others leave it out.", "The hull is built from a list of measured and predicted phases of these elements, in the same method. Most of those were relaxed by a learned potential and then loosely by DFT, which in a few left the potential's cell as it was.", "In our tests the cohesive energies of 22 transition metals missed by 0.4 eV per atom on average, and a compound carries its elements' errors in proportion.", "The states at the Fermi level are averaged over about 0.1 eV.", "The formation energy is relative to hcp Y (ferromagnetic in r²SCAN+rVV10, unlike the real metal; the moments lower that metal by about 40 meV per Y atom) and trigonal Te."], "values": {"formation_energy_eV_per_atom": -1.554, "energy_above_hull_meV_per_atom": 24, "cohesive_energy_eV_per_atom": 4.98, "band_gap_eV": 0.0, "states_at_fermi_level_per_eV_per_atom": 0.48, "unenhanced_sommerfeld_coefficient_mJ_per_K2_per_mol_of_atoms": 1.14, "density_g_per_cm3": 6.24, "volume_Å3_per_atom": 28.8, "magnetic_order": "none", "formation_energy_with_spin_orbit_eV_per_atom": -1.545, "band_gap_with_spin_orbit_eV": 0.0, "states_at_fermi_level_with_spin_orbit_per_eV_per_atom": 0.48, "dimensions_of_bonding": 3, "is_polar": false, "nearest_neighbours_Å": {"Y–Te": 3.07}, "neighbours": {"Y": "6 Te (4 at 3.07, 1 at 3.08 and 1 at 3.29 Å) [YTe₆ octahedron, angles 78 to 102°]", "Te": "6 Y (4 at 3.07, 1 at 3.08 and 1 at 3.29 Å)"}, "shortest_distances_of_other_pairs_Å": {"Y–Y": 3.88}, "lowest_mixture_of_other_formulas": [{"formula": "Y5Te6", "space_group": "C2/m", "share_of_atoms": 0.688, "formation_energy_eV_per_atom": -1.663, "structure_is_from": "Alexandria"}, {"formula": "Y3Te2", "space_group": "Pnma", "share_of_atoms": 0.312, "formation_energy_eV_per_atom": -1.281, "structure_is_from": "Alexandria"}], "energy_above_that_mixture_meV_per_atom": -10}, "measured": ["Measured on TeY (Fm-3m): band gap 0 eV (a metal, no gap).", "Measured on YTe (Fm-3m): volume 28.57 Å³/atom (diffraction)."], "structure": {"origin_choice": 2, "cell": {"a": 4.252, "c": 6.372}, "sites": [["Y", "2c", 0.25, 0.25, 0.1924], ["Te", "2c", 0.25, 0.25, 0.7092]], "relaxed_in": "r²SCAN+rVV10", "before_relaxation": {"source": "a calculated one from the Alexandria database", "space_group": "P4/nmm", "origin_choice": 2, "cell": {"a": 4.259, "c": 6.452}, "sites": [["Y", "2c", 0.25, 0.25, 0.1875], ["Te", "2c", 0.25, 0.25, 0.7069]]}}, "notes_on_the_results": {"notes": ["Through its 6 Te, Y shares edges with 12 Y, and corners with 6 Y (Y–Te–Y 156 to 180°).", "The crystal lies 24 meV per atom above another structure of this formula, one built by analogy with a form of ScTe, in space group P6_3/mmc. That structure has a formation energy of −1.578 eV per atom and 29.0 Å³ per atom, and is listed with 8 atoms in its primitive cell. On its own mesh of k-points, that structure's gap is zero in r²SCAN+rVV10.", "Another structure of this formula, a measured one (COD 9008769) in space group Fm-3m, lies 10 meV per atom above the crystal.", "No lower state came from starting with parallel or opposed spins."], "on_the_method": {"known_error": "On compounds with a large volume per atom in our tests, it missed measured formation enthalpies by 0.06 eV per atom and volumes by 1.7% on average. Its competing phases and elements may have used any of our builds. Put on one zero, their energies agreed within 0.13 meV per atom in nine of ten, but about one magnetic run in fifty ended in another state."}}, "run_times": {"relaxation_and_ground_state": ["The learned potential PET-MAD, first guess at the structure, which DFT may not use (4 atoms): 10 s on 4 vCPUs (AMD EPYC).", "r²SCAN+rVV10 single point, 9 runs: from 8 s (4 atoms, 72 k-points, spin-polarised) to 17 s (8 atoms, 128 k-points, spin-polarised, light settings) on 4 vCPUs (Intel Xeon), summing to 1.9 min.", "r²SCAN+rVV10 single point (8 atoms, 128 k-points, spin-polarised, light settings): 7 s on 16 vCPUs (Intel Xeon).", "r²SCAN+rVV10 relaxation (4 atoms, 288 k-points, 5 steps): 11 s on 4 vCPUs (Intel Xeon).", "r²SCAN+rVV10 relaxation (4 atoms, 1,792 k-points, 5 steps): 15 s on 16 vCPUs (Intel Xeon).", "r²SCAN+rVV10 single point with band energies (4 atoms, 384 k-points, bands at 186 k-points): 12 s on 4 vCPUs (Intel Xeon).", "r²SCAN+rVV10 single point with density of states (4 atoms, 1,372 k-points): 18 s on 4 vCPUs (Intel Xeon).", "r²SCAN+rVV10+SOC single point with density of states (4 atoms, 1,372 k-points): 12 s on 16 vCPUs (Intel Xeon).", "Together these used 20 vCPU-minutes."]}}